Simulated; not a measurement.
{"formula": "Tl3CeBi2S6", "space_group": "C2/m", "property": "electric field gradients and quadrupole couplings", "method": {"name": "r²SCAN+rVV10", "program": "dft", "known_error": "In our tests on 74 crystals, none a known magnet or with a U, 83 quadrupole couplings lay typically 10% from the measured ones, but small ones can be far off, and in four salts with nearly degenerate d orbitals Fe's Mössbauer splittings were mostly 1.6 to 3 times too large."}, "notes": ["The gradients are for atoms at rest. Vzz is the tensor's principal value of largest size. A coupling is the size of eQVzz/h, for the isotope's tabulated quadrupole moment Q (Stone, IAEA, INDC(NDS)-0833, 2021, and for Bi arXiv:2503.19488). A site's number counts its element's sites in the structure's order. The gradients are calculated with harder PAW data than usual, which can change the gradients at elements other than Bi by about a tenth.", "Spin–orbit coupling is left out, which can move the gradients at and beside Tl, Ce and Bi. In our tests it moved some heavy elements' by next to nothing, and Bi's in Bi₂Se₃ by over half.", "The gradients are those of the magnetic state, whose order, uneven filling of the orbitals or slight distortion can give a site a gradient or an asymmetry that the structure's symmetry forbids. Where it makes a site's atoms differ, the largest is given. An NQR line leaves out the hyperfine field of that order, which would split it.", "The remaining notes are on the crystal's structure and ground state.", "r²SCAN leaves the 4f electron of trivalent Ce at the Fermi level, which can make an insulator a metal. A partly filled 4f shell has several states in r²SCAN, and a calculation can end in one that is up to 0.1 eV per atom above the lowest.", "Beside the open 4f shell of trivalent Ce, Eu or Yb, the gap in r²SCAN+rVV10 usually opens at the 4f levels, and was 4 to 8 times too narrow in our tests on five oxides.", "With spin–orbit coupling a gap in r²SCAN+rVV10 is usually too narrow, so it needn't be nearer the real one than the gap without.", "r²SCAN+rVV10 can choose the wrong magnetic order, or give one to a crystal that really has none."], "caution": "The crystal's structure or ground state is in some doubt; see the notes after the results.", "values": {"sites": {"Tl1": {"Vzz_1e21_V_per_m2": -6.22, "asymmetry": 0.06}, "Tl2": {"Vzz_1e21_V_per_m2": -6.16, "asymmetry": 0.01}, "Ce": {"Vzz_1e21_V_per_m2": null}, "Bi": {"Vzz_1e21_V_per_m2": -1.25, "asymmetry": 0.49, "Vzz_axis": "at 54° to its shortest bond (to S)", "isotope": "209Bi", "quadrupole_coupling_size_MHz": 12.7, "highest_NQR_line_MHz": 2.08}, "S1": {"Vzz_1e21_V_per_m2": -6.51, "asymmetry": 0.16, "isotope": "33S", "quadrupole_coupling_size_MHz": 10.9, "highest_NQR_line_MHz": 5.48}, "S2": {"Vzz_1e21_V_per_m2": -6.32, "asymmetry": 0.11, "isotope": "33S", "quadrupole_coupling_size_MHz": 10.6, "highest_NQR_line_MHz": 5.31}}}, "structure": {"cell": {"a": 7.154, "b": 12.386, "c": 7.745, "beta": 107.92}, "sites": [["Tl", "2a", 0, 0, 0], ["Tl", "4g", 0, 0.3339, 0], ["Ce", "2d", 0, 0.5, 0.5], ["Bi", "4h", 0, 0.1664, 0.5], ["S", "4i", 0.2334, 0, 0.7086], ["S", "8j", 0.2384, 0.3322, 0.711]], "relaxed_in": "r²SCAN+rVV10", "starting_structure": "a calculated one from the Alexandria database"}, "ground_state": {"method": "r²SCAN+rVV10", "program": "dft", "energy_above_hull_meV_per_atom": 0, "magnetic_order": "ferromagnetic", "kind_of_order_is_decided_in_this_method": false}, "notes_on_the_results": {"notes": ["In 10²¹ V/m², Vzz comes out as +4.31 (asymmetry 0.20) at Ce. That isn't given as a value, since the f shell may be partly filled, and this calculation can't be relied on for which of its orbitals are filled.", "By Löwdin's projections, Bi's p orbital along the axis of Vzz holds 0.71 electrons, and the two across it 0.71 each on average. These counts move charge from anions to cations, so they compare only between sites with like neighbours, and to about 0.03 electron. In our tests an imbalance of under 0.2 electron followed the gradient poorly.", "The remaining notes are on the crystal's structure and ground state.", "The magnetic order is undecided, since the lowest states are too close to rank with confidence. The spins lie 7.2 Å or more apart and hardly couple, so they would be paramagnetic at all but the lowest temperatures."]}, "run_times": {"this_property": ["r²SCAN+rVV10 single point with electric field gradients (12 atoms, 162 k-points, spin-polarised, 800 eV cutoff): 9.1 min on 16 vCPUs (Intel Xeon).", "r²SCAN+rVV10 single point (12 atoms, 162 k-points, spin-polarised): 6.1 min on 16 vCPUs (Intel Xeon).", "Together these used 4.0 vCPU-hours."]}}